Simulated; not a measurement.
{"formula": "C10H12Cl4CoN2", "space_group": "P-1", "property": "relaxed structure and formation energy", "method": {"name": "r²SCAN+rVV10", "program": "dft", "known_error": "On molecular and organic crystals with hydrogen in our tests, none with a Hubbard U, it put 14 formation energies 0.1 eV per atom below their measured enthalpies, and made volumes 5% too small, on average. Its competing phases and elements may have used any of our builds. Put on one zero, their energies agreed within 0.13 meV per atom in nine of ten, but about one magnetic run in fifty ended in another state."}, "notes": ["The hull is built from a list of measured and predicted phases of these elements, in the same method. Most of those were relaxed by a learned potential and then loosely by DFT, which in a few left the potential's cell as it was.", "In our tests the cohesive energies of 22 transition metals missed by 0.4 eV per atom on average, and a compound carries its elements' errors in proportion.", "The formation energy leaves out zero-point energy, which matters with so much hydrogen, and in our tests those of compounds rich in N–H bonds lay 0.06 to 0.19 eV per atom below their measured enthalpies.", "The cohesive energy is relative to free atoms, and not to free molecules.", "An organic compound can lie far above the hull and still keep, since its bonds change only over high barriers.", "The groups are judged by their atoms' distances, and leave out bonds to metals.", "A label such as N1 counts that element's sites, in the structure's order.", "The formation energy is relative to N₂ molecules, H₂ molecules, ferromagnetic fcc Co (lower in r²SCAN+rVV10 than its usual form), graphite and Cl₂ molecules.", "Our list of phases has no other structure of this formula, so none was compared.", "Without a U, the gap in r²SCAN+rVV10 of a compound with moments on an open d shell can be several times too narrow.", "r²SCAN+rVV10 can choose the wrong magnetic order, or give one to a crystal that really has none."], "caution": "Some of these results are doubtful; see the notes after them.", "structure": {"cell": {"a": 7.504, "b": 7.89, "c": 12.146, "alpha": 89.58, "beta": 83.06, "gamma": 80.08}, "sites": [["N", "2i", 0.2047, 0.3372, 0.411], ["N", "2i", 0.2483, 0.7384, 0.9251], ["H", "2i", 0.0283, 0.5795, 0.663], ["H", "2i", 0.0734, 0.8911, 0.3727], ["H", "2i", 0.0925, 0.548, 0.924], ["H", "2i", 0.127, 0.9477, 0.1863], ["H", "2i", 0.1658, 0.2519, 0.1478], ["H", "2i", 0.1636, 0.1462, 0.8474], ["H", "2i", 0.2206, 0.7288, 0.5233], ["H", "2i", 0.2637, 0.0997, 0.6346], ["H", "2i", 0.2803, 0.3999, 0.3533], ["H", "2i", 0.3489, 0.6547, 0.9574], ["H", "2i", 0.4052, 0.9294, 0.9217], ["H", "2i", 0.4335, 0.2554, 0.4884], ["Co", "2i", 0.445, 0.6755, 0.2199], ["C", "2i", 0.0077, 0.1733, 0.5662], ["C", "2i", 0.0189, 0.0377, 0.1557], ["C", "2i", 0.026, 0.3454, 0.4041], ["C", "2i", 0.0421, 0.2064, 0.1343], ["C", "2i", 0.0765, 0.737, 0.5182], ["C", "2i", 0.096, 0.6819, 0.9064], ["C", "2i", 0.1422, 0.0155, 0.8627], ["C", "2i", 0.1925, 0.1674, 0.5706], ["C", "2i", 0.2763, 0.8993, 0.904], ["C", "2i", 0.2899, 0.2517, 0.4909], ["Cl", "2i", 0.1721, 0.6013, 0.1987], ["Cl", "2i", 0.3951, 0.3183, 0.9496], ["Cl", "2i", 0.4084, 0.9376, 0.3004], ["Cl", "2i", 0.417, 0.5318, 0.6744]], "relaxed_in": "r²SCAN+rVV10", "before_relaxation": {"source": "a measured one from the Crystallography Open Database", "space_group": "P-1", "cell": {"a": 7.58, "b": 7.985, "c": 12.451, "alpha": 89.03, "beta": 83.51, "gamma": 79.83}, "sites": [["N", "2i", 0.2086, 0.3347, 0.4103], ["N", "2i", 0.2506, 0.7388, 0.9257], ["H", "2i", 0.0205, 0.5999, 0.6543], ["H", "2i", 0.0546, 0.8746, 0.3849], ["H", "2i", 0.087, 0.5722, 0.9251], ["H", "2i", 0.1069, 0.9656, 0.1808], ["H", "2i", 0.1443, 0.2434, 0.1423], ["H", "2i", 0.1592, 0.1211, 0.846], ["H", "2i", 0.1913, 0.7295, 0.5248], ["H", "2i", 0.2504, 0.1156, 0.624], ["H", "2i", 0.2709, 0.3846, 0.3618], ["H", "2i", 0.3347, 0.6693, 0.9522], ["H", "2i", 0.3844, 0.9299, 0.9144], ["H", "2i", 0.4134, 0.2504, 0.4917], ["Co", "2i", 0.4439, 0.6728, 0.2204], ["C", "2i", 0.0128, 0.1792, 0.5626], ["C", "2i", 0.0148, 0.0418, 0.154], ["C", "2i", 0.0324, 0.3424, 0.4027], ["C", "2i", 0.0379, 0.2071, 0.1308], ["C", "2i", 0.0687, 0.7347, 0.5209], ["C", "2i", 0.0991, 0.6841, 0.9093], ["C", "2i", 0.1429, 0.0104, 0.8623], ["C", "2i", 0.1941, 0.1731, 0.5681], ["C", "2i", 0.2764, 0.8968, 0.9028], ["C", "2i", 0.2907, 0.2533, 0.4894], ["Cl", "2i", 0.1723, 0.6, 0.1979], ["Cl", "2i", 0.3983, 0.3168, 0.9459], ["Cl", "2i", 0.4045, 0.9307, 0.3016], ["Cl", "2i", 0.4171, 0.5372, 0.6766]]}}, "values": {"formation_energy_eV_per_atom": -0.277, "energy_above_hull_meV_per_atom": 171, "cohesive_energy_eV_per_atom": 4.59, "band_gap_eV": 1.85, "gap_is_direct": false, "least_direct_gap_eV": 1.87, "density_g_per_cm3": 1.7, "volume_Å3_per_atom": 12.12, "magnetic_order": "ferromagnetic", "kind_of_order_is_decided_in_this_method": false, "net_moment_μB_per_formula_unit": 3.0, "covalent_groups_of_non_metals_per_formula_unit": {"C5H6N": 2}, "dimensions_of_bonding": 0, "is_polar": false, "nearest_neighbours_Å": {"N–H": 1.03, "H–C": 1.08, "Co–Cl": 2.25}, "neighbours": {"N1 and N2": "1 H at 1.03 Å and 2 C at 1.34 Å (C–N–C 123°)", "H1, H2, H3, H4, H5, H6, H7, H8, H11 and H12": "1 C at 1.08 Å", "H9 and H10": "1 N at 1.03 Å, facing 1 Cl at 2.38 to 2.41 Å (N–H···Cl 136 to 137°)", "Co": "4 Cl (1 at 2.25, 2 at 2.26 and 1 at 2.27 Å) [CoCl₄ tetrahedron, angles 106 to 112°]", "C1, C2, C4, C5, C7 and C8": "1 H at 1.08 Å and 2 C at 1.38 to 1.39 Å (C–C–C 119 to 120°)", "C3, C6, C9 and C10": "1 H at 1.08 Å, 1 N at 1.34 Å and 1 C at 1.38 Å (N–C–C 119 to 120°)", "Cl1, Cl2, Cl3 and Cl4": "1 Co at 2.25 to 2.27 Å"}, "lowest_mixture_of_other_formulas": [{"formula": "NH4Cl", "space_group": "P-43m", "share_of_atoms": 0.414, "formation_energy_eV_per_atom": -0.706, "structure_is_from": "the Materials Project"}, {"formula": "C", "share_of_atoms": 0.31}, {"formula": "CH4", "space_group": "I-43m", "share_of_atoms": 0.172, "formation_energy_eV_per_atom": -0.258, "structure_is_from": "the Materials Project"}, {"formula": "CoCl2", "space_group": "R-3m", "share_of_atoms": 0.103, "formation_energy_eV_per_atom": -1.074, "structure_is_from": "the Materials Project"}], "energy_above_that_mixture_meV_per_atom": 171}, "measured": ["Measured at 150 K: a = 7.580 Å, b = 7.985 Å, c = 12.451 Å, α = 89.03°, β = 83.51° and γ = 79.83° (CrystEngComm, 2004; COD 7204845). The relaxed volume is 4.6% smaller. In the measured cell, the relaxed fractional coordinates put every atom but H within 0.08 Å of its measured place, and every H within 0.25 Å. A measured place of H is often rough, above all where it was found with X-rays, which hardly see H and put it too near the atom that it is bonded to."], "notes_on_the_results": {"notes": ["DFT reaches this structure both by itself and after a learned potential has taken the relaxation's first steps. No distortion of lower symmetry was looked for, except any that an order of spins or orbitals brings, so the crystal may be unstable against one.", "The lowest orders that were compared lie within 1 meV per magnetic atom of each other, so in this method the crystal would order only below about 10 K, if at all, unless other pairs of spins couple more strongly.", "The strongest bonds, judged by their lengths, form separate C₅H₆N and CoCl₄ groups, and the shortest contact between those is H–H at 2.30 Å. That joins two of one kind of part, and not parts of different kinds. Between atoms other than H it is N–Cl at 3.20 Å.", "The magnetic order is undecided, since the lowest states are too close to rank with confidence.", "The band gap is indirect, from the zone-boundary point k = (0.5, 0.5, 0.5) to Γ. Both edges of the gap belong to the minority spin. The least direct gap within one spin lies at Γ. Here k is in the reciprocal axes of the conventional cell."]}, "run_times": {"relaxation_and_ground_state": ["The learned potential PET-OMat, first guess at the structure, which DFT may not use (58 atoms): 47 s on 4 vCPUs (AMD EPYC).", "r²SCAN+rVV10 single point, 24 runs: from 8 s (58 atoms, 12 k-points, light settings) to 22 s (116 atoms, 6 k-points, spin-polarised, light settings) on 16 vCPUs (AMD EPYC), summing to 5.9 min.", "r²SCAN+rVV10 relaxation, 5 runs (58 atoms, spin-polarised): from 17 s (18 k-points, 2 steps) to 1.9 min (60 k-points, 2 steps) on 16 vCPUs, summing to 5.3 min.", "r²SCAN+rVV10 single point with band energies, 2 runs (58 atoms, 60 k-points, spin-polarised): 45 s (bands at 14 k-points) and 85 s (bands at 95 k-points) on 16 vCPUs (AMD EPYC).", "Together these used 3.6 vCPU-hours."]}}